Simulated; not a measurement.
{"formula": "NbRu5Ga4", "space_group": "P4/mmm", "property": "relaxed structure and formation energy", "method": {"name": "r²SCAN", "program": "dft", "known_error": "On alloys and other crystals with few anions or none in our tests, it missed measured formation enthalpies by 0.05 eV per atom and volumes by 1.5% on average. Its competing phases and elements may have used any of our builds. Put on one zero, their energies agreed within 0.13 meV per atom in nine of ten, but about one magnetic run in fifty ended in another state."}, "notes": ["A learned potential took the relaxation's first steps, and DFT finished it. No distortion of lower symmetry was looked for, except any that an order of spins or orbitals brings, so the crystal may be unstable against one.", "The hull is built from a list of measured and predicted phases of these elements, in the same method. Most of those were relaxed by a learned potential and then loosely by DFT, which in a few left the potential's cell as it was.", "In our tests the cohesive energies of 22 transition metals missed by 0.4 eV per atom on average, and a compound carries its elements' errors in proportion.", "The states at the Fermi level are averaged over about 0.1 eV.", "A label such as Ru1 counts that element's sites, in the structure's order.", "The formation energy is relative to bcc Nb, hcp Ru and α-Ga.", "Our list of phases has no other structure of this formula, so none was compared."], "caution": "Some of these results are doubtful; see the notes after them.", "values": {"formation_energy_eV_per_atom": -0.383, "energy_above_hull_meV_per_atom": 68, "cohesive_energy_eV_per_atom": 5.31, "band_gap_eV": 0.0, "states_at_fermi_level_per_eV_per_atom": 0.57, "unenhanced_sommerfeld_coefficient_mJ_per_K2_per_mol_of_atoms": 1.33, "density_g_per_cm3": 10.4, "volume_Å3_per_atom": 14.0, "magnetic_order": "antiferromagnetic", "kind_of_order_is_decided_in_this_method": false, "net_moment_μB_per_formula_unit": 0.0, "dimensions_of_bonding": 3, "is_polar": false, "nearest_neighbours_Å": {"Ru–Ga": 2.57, "Nb–Ru": 2.66}, "neighbours": {"Nb": "8 Ru at 2.66 Å, 4 Nb at 3.06 Å and 2 Ga at 3.09 Å", "Ru1": "8 Ga at 2.62 Å and 6 Ru (2 at 2.97 and 4 at 3.06 Å)", "Ru2": "4 Nb at 2.66 Å, 4 Ga at 2.67 Å and 6 Ru (1 at 2.94, 4 at 3.06 and 1 at 3.08 Å)", "Ru3": "8 Ga (4 at 2.57 and 4 at 2.64 Å) and 6 Ru (1 at 2.94, 1 at 2.97 and 4 at 3.06 Å)", "Ga1": "8 Ru (4 at 2.57 and 4 at 2.67 Å), 5 Ga (1 at 2.90 and 4 at 3.06 Å) and 1 Nb at 3.09 Å", "Ga2": "8 Ru (4 at 2.62 and 4 at 2.64 Å) and 6 Ga (1 at 2.90, 1 at 2.93 and 4 at 3.06 Å)"}, "lowest_mixture_of_other_formulas": [{"formula": "NbRu6Ga5", "space_group": "Cmmm", "share_of_atoms": 0.9, "formation_energy_eV_per_atom": -0.436, "structure_is_from": "Alexandria"}, {"formula": "Ru2NbGa", "space_group": "Fm-3m", "share_of_atoms": 0.1, "formation_energy_eV_per_atom": -0.587, "structure_is_from": "the Materials Project"}], "energy_above_that_mixture_meV_per_atom": 68}, "structure": {"cell": {"a": 3.065, "c": 14.905}, "sites": [["Nb", "1a", 0, 0, 0], ["Ru", "1d", 0.5, 0.5, 0.5], ["Ru", "2h", 0.5, 0.5, 0.1033], ["Ru", "2h", 0.5, 0.5, 0.3008], ["Ga", "2g", 0, 0, 0.2076], ["Ga", "2g", 0, 0, 0.4018]], "relaxed_in": "r²SCAN", "before_relaxation": {"source": "a calculated one from the Alexandria database", "space_group": "P4/mmm", "cell": {"a": 3.095, "c": 15.061}, "sites": [["Nb", "1a", 0, 0, 0], ["Ru", "1d", 0.5, 0.5, 0.5], ["Ru", "2h", 0.5, 0.5, 0.1032], ["Ru", "2h", 0.5, 0.5, 0.301], ["Ga", "2g", 0, 0, 0.2067], ["Ga", "2g", 0, 0, 0.4011]]}}, "notes_on_the_results": {"notes": ["The magnetic order is undecided, since the lowest states are too close to rank with confidence. Only some starts reach its moments, and DFT often gives such a metal moments that the real one lacks, so this one's may not be real."]}, "run_times": {"relaxation_and_ground_state": ["The learned potential PET-MAD, first guess at the structure, which DFT may not use (10 atoms): 13 s on 4 vCPUs (AMD EPYC).", "r²SCAN single point, 10 runs: from 9 s (10 atoms, 256 k-points, light settings) to 39 s (20 atoms, 128 k-points, spin-polarised, light settings) on 4 vCPUs (AMD EPYC), summing to 3.7 min.", "r²SCAN single point, 2 runs (20 atoms, spin-polarised): 13 s (128 k-points, light settings) and 32 s (338 k-points) on 16 vCPUs (AMD EPYC).", "r²SCAN relaxation (10 atoms, 288 k-points, 5 steps): 25 s on 4 vCPUs (AMD EPYC).", "r²SCAN single point with band energies (20 atoms, 338 k-points, bands at 120 k-points, spin-polarised): 64 s on 16 vCPUs (AMD EPYC).", "Together these used 46 vCPU-minutes."]}}